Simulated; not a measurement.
{"formula": "Cd3O2Cl2", "space_group": "P2_1/c", "property": "effective masses", "method": {"name": "r²SCAN without spin–orbit coupling or phonons, as the bare bands' conductivity masses, averaged over each edge's carriers at 300 K", "program": "The DFT code and BoltzTraP2 26.3.1", "known_error": "In our tests against HSE06 with spin–orbit coupling, r²SCAN's mean masses were 8% off for the electrons of 12 semiconductors and 13% off for the holes of nine, which were mostly too light."}, "notes": ["A carrier's mass is the harmonic mean over directions.", "The distance to the next band is the least at one k-point, among the states within 0.1 eV of the edge.", "Coordinates of k are in the reciprocal axes of the conventional cell.", "The remaining notes are on the crystal's structure and ground state.", "The gap of an oxide of Zn, Cd, In or tetravalent Sn in r²SCAN is often half the real one."], "values": {"electron_mass_mₑ": 0.25, "electron_masses_by_direction_mₑ": {"at 5° from a": 0.24, "along b": 0.25, "at 5° from the normal to the ab plane": 0.26}, "electron_density_of_states_mass_mₑ": 0.25, "effective_density_of_conduction_states_at_300_K_per_cm3": 3.1e+18, "conduction_bottom_at": "Γ", "distance_to_the_next_conduction_band_eV": 2.98, "hole_mass_mₑ": 1.7, "hole_masses_by_direction_mₑ": {"at 9° from c": 1.1, "along b": 1.5, "at 9° from the normal to the bc plane": 4.0}, "hole_density_of_states_mass_mₑ": 2.9, "effective_density_of_valence_states_at_300_K_per_cm3": 1.2e+20, "valence_top_at": "near k = (0.5, 0.34, 0)", "distance_to_the_next_valence_band_eV": 0.0}, "structure": {"cell": {"a": 6.403, "b": 6.725, "c": 6.69, "beta": 115.81}, "sites": [["Cd", "2a", 0, 0, 0], ["Cd", "4e", 0.4126, 0.1281, 0.7718], ["O", "4e", 0.3324, 0.1132, 0.0636], ["Cl", "4e", 0.1923, 0.6346, 0.9332]], "relaxed_in": "r²SCAN", "starting_structure": "a calculated one from the Materials Project"}, "ground_state": {"method": "r²SCAN", "program": "dft", "energy_above_hull_meV_per_atom": 0, "magnetic_order": "none"}, "run_times": {"this_property": ["r²SCAN single point with band energies, 6 runs (14 atoms, 36 k-points): from 13 s (bands at 64 k-points) to 19 s (bands at 320 k-points) on 16 vCPUs (AMD EPYC), summing to 99 s.", "BoltzTraP2, band interpolation and Boltzmann transport (14 atoms, 5 bands, 795 irreducible k-points): 33 s on 4 vCPUs (Intel Xeon).", "Together these used 29 vCPU-minutes."]}}